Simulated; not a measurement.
{"formula": "La2ZrN2Te2", "space_group": "I4/mmm", "property": "refractive index and optical absorption", "method": {"name": "r²SCAN by independent particles, moved to HSE06's gap, without excitons, local fields, phonons or spin–orbit coupling", "program": "dft", "known_error": "In our tests on 54 crystals with direct gaps over 1.2 eV, it missed the refractive index measured below the gap by 3% on average, while Abbe numbers were about a quarter too high, and absorption near the edge was often only half the measured."}, "notes": ["If p, d or f levels of Te form a band edge, spin–orbit coupling mixes them, which can brighten a weak or forbidden transition, though not one that parity forbids, and can shrink the spread between polarisations. r²SCAN misplaces the f levels of La, so the transitions from or to them are unreliable.", "The onsets share the error of HSE06's gap. In our tests on 150 semiconductors to which it gave 1 to 4 eV, HSE06 missed the measured gap by 0.3 eV on average, and was up to about 1 eV too narrow in ionic ones.", "The remaining notes are on the crystal's structure and ground state.", "With spin–orbit coupling a gap in r²SCAN is usually too narrow, so it needn't be nearer the real one than the gap without."], "caution": "Some of these results are doubtful; see the notes after them.", "structure": {"cell": {"a": 4.347, "c": 17.021}, "sites": [["La", "4e", 0, 0, 0.3983], ["Zr", "2a", 0, 0, 0], ["N", "4c", 0, 0.5, 0], ["Te", "4e", 0, 0, 0.1768]], "relaxed_in": "r²SCAN", "starting_structure": "a calculated one from the Alexandria database"}, "values": {"refractive_index_at_long_wavelengths": 3.17, "electronic_permittivity": 10.0, "refractive_index_at_589_nm": 3.74, "refractive_index_at_589_nm_by_polarisation": {"across c": 3.68, "along c": 3.85}, "birefringence_at_long_wavelengths": 0.067, "birefringence_at_589_nm": 0.167, "abbe_number": null, "onset_of_direct_absorption_at_1_per_μm_eV": 1.48, "onset_above_band_gap_eV": 0.41, "onset_of_direct_absorption_at_10_per_μm_eV": 2.07, "direct_absorption_at_589_nm_per_μm": 11, "efficiency_of_an_ideal_solar_cell_0.5_μm_thick_by_direct_absorption_percent": 24.1}, "ground_state": {"method": "r²SCAN", "program": "dft", "energy_above_hull_meV_per_atom": 75, "magnetic_order": "none"}, "notes_on_the_results": {"notes": ["Every transition is moved up by 0.33 eV, which makes the least direct gap 1.07 eV, as in HSE06. That is also its band gap.", "The transition across r²SCAN's least direct gap, at Γ, is weak: its Kane energy 2|p|²/m is 0.19 eV, as a mean over polarisations (0.28 across c and 0.00 along c). That is summed over the 3 transitions within about 0.03 eV of the lowest. The first transition at that point whose mean Kane energy is 1 eV or more lies 0.48 eV higher.", "Direct absorption that is under 1 per μm, but can still matter in a thick piece, begins at the least direct gap of 1.07 eV.", "Some polarisation reaches 1 per μm at 1.41 eV, and at 1.54 eV all of them do, a spread of 0.14 eV. By axis, it is first reached at 1.41 eV across c and 1.54 eV along c.", "Up to 8 eV, the mean ε₂, smoothed by 0.1 eV, has a peak of 11 at 4.5 eV.", "Light of 589 nm lies above the direct gap, so the index there is the real part of a complex one, which we haven't tested and which can change fast with the wavelength. The mean index doesn't rise from 656 nm to 486, where it is 3.67 and 3.64, so it has no Abbe number.", "Sunlight (AM1.5G) offers 44.9 mA/cm² above the band gap of 1.07 eV, of which a film 500 nm thick on a mirror, with no reflection at its front, absorbs 34.0. With only the radiative loss of a perfect absorber with that gap, a film's efficiency would be 24.1%.", "Spin–orbit coupling, which is left out, narrows the least direct gap by 0.23 eV, and may move the onsets by as much.", "The remaining notes are on the crystal's structure and ground state.", "Without spin–orbit coupling, a narrow gap in r²SCAN of a compound of Sb, Te, Hg or Tl can be too wide as well as too narrow."]}, "run_times": {"this_property": ["HSE06 single point with band energies (7 atoms, 147 k-points, bands at 1 k-point): 13 s on 16 vCPUs (AMD EPYC).", "r²SCAN single point with independent-particle optics (7 atoms, 243 k-points, 98 bands, k·p interpolation between the k-points): 43 s on 4 vCPUs (AMD EPYC).", "r²SCAN single point with independent-particle optics (7 atoms, 243 k-points, 1 k-point for the optics, 40 empty bands): 12 s on 4 vCPUs (AMD EPYC).", "Together these used 7.1 vCPU-minutes."]}}